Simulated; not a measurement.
{"formula": "ScPdSb", "space_group": "F-43m", "property": "point defect", "of": {"defect": "N on Sb's site"}, "method": {"name": "r²SCAN supercell at one k-point, searched from several starting structures in PBEsol, corrected for its size, and set against HSE06's band edges", "program": "VASP 6.6.1, with our DFT code for the band edges and the permittivity, and pydefect 0.10.1 for the correction", "known_error": "This sort of defect wasn't checked systematically, but donors' levels deeper than 0.1 eV were 0.4 eV from measured ones on average, and anion vacancies' 0.6 eV; formation energies were 0.5 eV off for Schottky and Frenkel pairs, nearly all in halides, and a like calculation of neutral oxygen vacancies was 0.8 eV off."}, "notes": ["N₂ is taken as no richer than at 1000 K and 1 bar, and all else is at 0 K.", "An electron that might trap itself beside it wasn't sought. Only the nearest neighbours are listed, so longer bonds may be left out."], "caution": "Some of these results are doubtful; see the notes after them.", "structure": {"cell": {"a": 6.342}, "sites": [["Sc", "4a", 0, 0, 0], ["Pd", "4c", 0.25, 0.25, 0.25], ["Sb", "4b", 0.5, 0.5, 0.5]], "relaxed_in": "r²SCAN", "starting_structure": "a calculated one from the Materials Project"}, "values": {"host_band_gap_eV": 0.47, "stable_charges": [0, -1, -2], "further_charges_may_be_stable": true, "transition_levels": [{"charges": "0/-1", "above_valence_band_eV": null, "below_conduction_band_eV": null}, {"charges": "-1/-2", "above_valence_band_eV": 0.22, "below_conduction_band_eV": 0.25}], "formation_energy_with_fermi_level_at_valence_band_top_eV": {"0": null, "-1": 5.03, "-2": 5.25}, "formation_energy_with_fermi_level_in_mid_gap_eV": 4.79, "growth_for_these_energies": {"favours_the_defect": "most", "chemical_potentials_from_elements_at_0_K_eV": {"N": -1.93, "Sb": -0.6}, "in_equilibrium_with": ["solid ScN from the Materials Project", "solid ScPd₅Sb from OQMD"]}, "unpaired_electrons": {"-1": 1, "-2": 0}, "capture_of_a_carrier": {"charge_before": -1, "captures": "electron", "zero_phonon_line_eV": 0.24, "relaxation_energy_eV": 0.06, "mean_phonon_energy_meV": null, "huang_rhys_factor": null, "classical_barrier_to_nonradiative_capture_eV": null, "emission_peak_if_radiative_eV": 0.18, "emission_width_at_300_K_eV": 0.13}}, "ground_state": {"method": "r²SCAN", "program": "our DFT code", "energy_above_hull_meV_per_atom": 0, "magnetic_order": "none"}, "notes_on_the_results": {"notes": ["Charges from +2 to −2 were calculated, in a supercell of 48 atoms whose images lie 11.0 Å apart. There, at one mean-value k-point, away from Γ, VASP relaxed 21 defect structures with PBEsol, and then, with r²SCAN, the best at each charge that the defect held. A relaxation stops, often at its first step in the second functional, once it is predicted to gain under 4 meV more in the first or 8 meV in the second, and that gain is counted. One that runs out of steps may have up to 50 meV left. The size correction (after Kumagai and Oba) uses a static permittivity of 19.4.", "Aligned by the mean electrostatic potential, HSE06's valence-band top lies 0.02 eV below r²SCAN's, and its conduction-band bottom 0.10 eV above r²SCAN's, whose gap is 0.34 eV with the supercell's settings. These values leave out spin–orbit coupling, which narrows the ground state's gap by 0.06 eV. Unless it is said below, a deep level stays put while those edges move, so its depth changes by that edge's shift.", "The level (0/−1) isn't given: a further hole may well be held like the one before it, but this method can't show how deeply. It isn't known whether the defect can turn positive.", "At a charge of −1, with one unpaired electron and 65% of the atoms' spin on four Sc and one Pd, it has 3 Sc at 2.04 to 2.12 Å and 1 Pd at 2.37 Å, where Sb had 4 Pd at 2.75 Å and 6 Sc at 3.17 Å (of which 3 Sc are now 3.92 to 4.30 Å away and 3 Pd are now 3.12 to 4.16 Å away), and lies 1.4 Å off the site, and one Sc atom has moved 0.9 Å towards the defect's site. At a charge of −2, it has 3 Sc at 2.01 to 2.11 Å and 1 Pd at 2.34 Å, where Sb had 4 Pd at 2.75 Å and 6 Sc at 3.17 Å (of which 3 Sc are now 3.90 to 4.35 Å away and 3 Pd are now 3.17 to 4.21 Å away), and lies 1.5 Å off the site, and one Sc atom has moved 1.0 Å towards the defect's site.", "At a charge of −1 the defect can capture an electron from the conduction-band bottom, which frees 0.24 eV. The atoms then move, by 1.3 amu^½ Å in mass-weighted distance, and give 0.06 eV to phonons, so the emission peaks at 0.18 eV. They relax too little within the cell for the phonons' energy to be told from noise, but by a classical estimate the band is 0.13 eV wide at half its height at 300 K. As it came, that energy is 25 meV, for a Huang–Rhys factor of 2.4, which is only for information. The two states' parabolas cross 0.14 eV up, which is the classical barrier to capture without light. Any error in HSE06's gap passes into these energies. With so little relaxation the barrier can't be told from noise either. In our tests in GaN, this method's emission peaks were 0.15 to 0.9 eV too low.", "That near the conduction-band bottom, and at so high a charge, (−1/−2) may not lie in the gap at all, given the error of the correction for the cell's size.", "These further numbers aren't settled. By r²SCAN's own states, at +2, +1, 0, −1 and −2, (0/−1) lies 0.06 eV inside the valence band.", "These numbers aren't settled, and are only for information. With the Fermi level at the valence-band top, the formation energy came out at 5.01 eV or less at a charge of 0. A bound isn't a run's energy, but that of the next charge with a weakly bound carrier added.", "With the Fermi level at the valence-band top, the formation energy is 6.91 eV at a charge of +2 and 6.35 eV at +1. By these runs those charges are never stable, and in a larger cell the defect may not keep them.", "The remaining notes are on the crystal's structure and ground state.", "Without spin–orbit coupling, a narrow gap in r²SCAN of a compound of Sb, Te, Hg or Tl can be too wide as well as too narrow."]}, "run_times": {"this_property": ["Our DFT code, r²SCAN single point (3 atoms, 5×5×5 k-mesh): 5 s on 4 vCPUs (AMD EPYC).", "Our DFT code, HSE06 single point with band energies (3 atoms, 6×6×6 k-mesh, bands at 1 k-point): 17 s on 16 vCPUs (AMD EPYC).", "Our DFT code, r²SCAN single point with band energies (3 atoms, 7×7×7 k-mesh, bands at 4 k-points): 6 s on 4 vCPUs (AMD EPYC).", "Our DFT code, r²SCAN DFPT Γ-point phonons, permittivity and Born charges with their ground state (3 atoms, 7×7×7 k-mesh, further k-points of its own for the field's response): 25 s on 4 vCPUs (AMD EPYC).", "pydefect, finite-size charge corrections, 24 runs: 2 to 3 s each on 4 vCPUs, summing to 51 s.", "Its runs, timed or not, include those on the perfect crystal, and any on an element, but not those behind its hull of competing phases."]}}